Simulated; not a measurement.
{"formula": "Zr3Rh4P4", "space_group": "Immm", "property": "electric field gradients and quadrupole couplings", "method": {"name": "r²SCAN", "program": "dft", "known_error": "In our tests on 74 crystals, 83 quadrupole couplings of various elements lay typically 10% from the measured ones, and within 25% four times in five, though small ones can be far off."}, "notes": ["The gradients are for atoms at rest. Vzz is the tensor's principal value of largest size. A coupling is the size of eQVzz/h, for the isotope's tabulated quadrupole moment Q (Stone, IAEA, INDC(NDS)-0833, 2021). A site's number counts its element's sites in the structure's order."], "caution": "Some of these results are doubtful; see the notes after them.", "structure": {"cell": {"a": 3.857, "b": 6.793, "c": 12.708}, "sites": [["Zr", "2a", 0, 0, 0], ["Zr", "4j", 0.5, 0, 0.3815], ["Rh", "8l", 0, 0.2953, 0.3252], ["P", "4h", 0, 0.2054, 0.5], ["P", "4i", 0, 0, 0.2165]], "relaxed_in": "r²SCAN", "starting_structure": "a calculated one from the Alexandria database"}, "values": {"sites": {"Zr1": {"Vzz_1e21_V_per_m2": -4.67, "asymmetry": 0.91, "Vzz_axis": "along c (towards a neighbouring P)", "isotope": "91Zr", "quadrupole_coupling_size_MHz": 19.9, "highest_NQR_line_MHz": 5.34}, "Zr2": {"Vzz_1e21_V_per_m2": -3.87, "asymmetry": 0.1, "Vzz_axis": "along c (towards a neighbouring Zr)", "isotope": "91Zr", "quadrupole_coupling_size_MHz": 16.5, "highest_NQR_line_MHz": 4.93}, "Rh": {"Vzz_1e21_V_per_m2": 3.07, "asymmetry": 0.13}, "P1": {"Vzz_1e21_V_per_m2": 3.59, "asymmetry": 0.71}, "P2": {"Vzz_1e21_V_per_m2": 1.49, "asymmetry": 0.96}}}, "ground_state": {"method": "r²SCAN", "program": "dft", "energy_above_hull_meV_per_atom": 93, "magnetic_order": "none"}, "notes_on_the_results": {"notes": ["At Rh, P1 and P2, a coarser mesh of k-points may change the gradient by up to a quarter, or by 0.04 × 10²¹ V/m² where it is small.", "Where the asymmetry is near 1, Vzz's sign and axis say little."]}, "run_times": {"this_property": ["r²SCAN single point with electric field gradients (11 atoms, 1,280 k-points): 8 s on 16 vCPUs (AMD EPYC).", "r²SCAN single point with electric field gradients (11 atoms, 540 k-points): 33 s on 4 vCPUs (Intel Xeon).", "Together these used 4.3 vCPU-minutes."]}}